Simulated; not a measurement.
{"formula": "HfZrCo2", "space_group": "P4/mmm", "property": "orbital make-up of the electronic states", "method": {"name": "r²SCAN, with Löwdin's projections of the states", "program": "our DFT code", "known_error": "In our tests on 61 crystals, our DFT code and VASP agreed within 0.05 eV on a centre and 1 point on a share nine times in ten, but another choice of orbitals often changes a share by 10 to 60% of itself, and typically moves a centre by 0.1 eV, or by 0.3 for an early metal's d and 0.7 for a metal's p."}, "notes": ["Our DFT code projects the states on free atoms' orbitals, made orthogonal by Löwdin's method, and our own script averages over energy, so counts and shares are approximate.", "A shell's centre is the mean energy of the middle 80% of its filled states, over all its element's atoms, and its marks are the means around their 10% and 90% points. Its count includes its share of the bonds, so a formally empty shell has one too.", "Energies are from the Fermi level, and states are counted down to −12 eV, or −17 for Hf 5d and Zr 4d. A shell may have gaps between its marks, so its centre is a mean and needn't be a level. Weight in a distant band can pull a mark far out, and the centre too.", "Densities of states are of both spins, and are converged to about 5%, except beside narrow peaks and in dips. Those at the Fermi level are averaged over about 0.1 eV, so beside a steep edge they take in its tail.", "The rest of the states lies in shells that aren't named, such as most elements' outer s, or in no orbital, as between the atoms. Most metals' empty p shells aren't projected on, so their neighbours' counts and shares take in part of that weight.", "These states are calculated without spin–orbit coupling, which would split Hf 5d.", "The remaining notes are on the crystal's structure and ground state.", "r²SCAN puts the magnetic metals Cr, Fe and Co too low in energy beside many of their compounds, so one that has been made can seem unstable, most of all where that element is among its competing phases.", "r²SCAN can give a metal moments that are too large, or that the real one lacks, and can choose the wrong order."], "values": {"filled_shells": {"Hf 5d": {"electrons_per_atom": 3.2, "centre_eV": -2.59, "lower_mark_eV": -4.4, "upper_mark_eV": -0.7}, "Zr 4d": {"electrons_per_atom": 3.2, "centre_eV": -2.45, "lower_mark_eV": -4.3, "upper_mark_eV": -0.6}, "Co 3d": {"electrons_per_atom": 7.7, "centre_eV": -2.48, "lower_mark_eV": -3.8, "upper_mark_eV": -1.3}}, "states_at_the_fermi_level_per_eV_per_atom": 0.47, "mean_states_per_eV_per_atom_in_ranges_from_the_fermi_level": {"−1.5 to 0 eV": 0.76, "−0.3 to 0 eV": 0.44, "0 to 0.3 eV": 0.52, "0 to 1.5 eV": 0.89}, "shares_at_the_fermi_level_percent": {"Zr 4d": 35, "Hf 5d": 27, "Co 3d": 18, "the rest": 19}, "states_at_the_fermi_level_per_eV_per_atom_of_its_element": {"Hf 5d": 0.51, "Zr 4d": 0.66, "Co 3d": 0.17}}, "structure": {"cell": {"a": 3.187, "c": 6.386}, "sites": [["Hf", "1a", 0, 0, 0], ["Zr", "1b", 0, 0, 0.5], ["Co", "2h", 0.5, 0.5, 0.2452]], "relaxed_in": "r²SCAN", "starting_structure": "a calculated one from the Alexandria database"}, "ground_state": {"method": "r²SCAN", "program": "our DFT code", "energy_above_hull_meV_per_atom": 2, "magnetic_order": "ferromagnetic"}, "notes_on_the_results": {"notes": ["Within 1.5 eV of the Fermi level the density of states, per eV and atom and averaged over about 0.1 eV, is highest (2.10) at the lower end of that range. Within 1.5 eV of the Fermi level it is lowest (0.43) at +0.95 eV."]}, "run_times": {"this_property": ["Our DFT code, r²SCAN single point with density of states (4 atoms, 726 k-points, 4,851-point k-mesh for the density of states, spin-polarised): 20 s on 16 vCPUs (Intel Xeon)."]}}